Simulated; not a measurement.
{"formula": "YFeGe3", "space_group": "I4mm", "property": "magnetocrystalline anisotropy and orbital moments", "method": {"name": "r²SCAN with spin–orbit coupling, in the projected form, by second variation, summed by tetrahedra", "program": "dft", "known_error": "On 20 ferromagnetic metals in our tests, given their measured structures and orders, it had the measured easy direction for 16 and the anisotropy constant within a factor of two for 10, but another order can reverse its sign. r²SCAN has no unique form for spins that can tilt. On 60 random magnets with small cells, in the DFT code but with smearing, older PAW data and coarser k-meshes, the spin–orbit part in its multicollinear form, which we trust less, differed from the projected form's by a median of 21%, and had the other sign for 6. In the projected form, second variation came within 10% of self-consistent runs for 56 of the 58 of those that had both."}, "notes": ["The anisotropy is for 0 K, and includes the dipolar energy. We haven't tested the orbital moments against measurements.", "An element's sites are numbered as they come in the structure.", "The remaining notes are on the crystal's structure and ground state.", "r²SCAN puts the magnetic metals Cr, Fe and Co too low in energy beside many of their compounds, so one that has been made can seem unstable, most of all where that element is among its competing phases."], "caution": "The crystal's structure or ground state is in some doubt; see the notes after the results.", "values": {"anisotropy_constant_MJ_per_m3": -0.19, "anisotropy_energy_meV_per_magnetic_atom": -0.11, "easy_plane_at_right_angles_to": "c", "direction_is_clear_of_the_k_point_error": true, "spin_magnetisation_T": 0.08, "orbital_moments_μB": {"spins along c": {"Y": -0.003, "Fe": 0.015, "Ge1": 0.004}, "spins along a": {"Y": -0.007, "Fe": 0.043, "Ge1": -0.001}}}, "structure": {"cell": {"a": 4.244, "c": 9.851}, "sites": [["Y", "2a", 0, 0, 0], ["Fe", "2a", 0, 0, 0.331], ["Ge", "2a", 0, 0, 0.5568], ["Ge", "4b", 0, 0.5, 0.2399]], "relaxed_in": "r²SCAN", "starting_structure": "a calculated one from the Alexandria database"}, "ground_state": {"method": "r²SCAN", "program": "dft", "energy_above_hull_meV_per_atom": 97, "magnetic_order": "ferromagnetic", "kind_of_order_is_decided_in_this_method": false}, "notes_on_the_results": {"notes": ["Spin–orbit coupling is added to the collinear state by second variation. In r²SCAN the spin moments within atomic spheres are Y −0.06, Fe 0.88, Ge1 −0.04 μB.", "The spins lie in the plane at right angles to c. Along c they cost 0.108 meV per magnetic atom more, so K = −0.194 MJ/m³, to within about 0.033 from the k-points and how they are summed.", "In meV per magnetic atom, the energy along a less that along c is made of −0.143 from spin–orbit coupling in second variation with smearing, +0.037 from removing the smearing and −0.001 from the dipolar fields between the atoms (without a sample's shape). Half the change in each element's spin–orbit energy is Y −0.009, Fe −0.150, Ge +0.018. That splits what two elements cause together equally between them, and would add up to the first part if second order were exact.", "Orbital moments are means over a site's atoms, projected on orthogonalised (Löwdin) atomic orbitals, in second variation, and positive where parallel to the atom's spin.", "The anisotropy field 2|K|/M would be 6.4 T, but no field, magnetic hardness or energy product is given as a value where μ₀M is under 0.2 T.", "The dipolar part is summed over the spin density of the run without spin–orbit coupling. It leaves out each atom's field on itself, taking an atom to be all the points that lie nearest to it.", "In its projected form, r²SCAN sees the spin density only along the direction that is being tested, so a tilt of the spins away from that direction has no exchange field.", "The finest k-mesh has 11,664 points. The directions' energies are summed on it by tetrahedra, which have no smearing but converge more slowly with the k-mesh. The density, the spin and orbital moments and the elements' shares have a Gaussian smearing of 0.1 eV. The PAW data and the cutoff, of 561 eV, are the defaults of the DFT code.", "The remaining notes are on the crystal's structure and ground state.", "Another structure of this formula, one built by analogy with a form of YNiGe₃, in space group Cmmm, lies 35 meV per atom below the crystal.", "The magnetic order is undecided, since the lowest states are too close to rank with confidence. DFT often gives a metal weak moments that the real one lacks, so this one's may not be real."]}, "run_times": {"this_property": ["r²SCAN single point (5 atoms, 432 k-points, spin-polarised): 19 s on 4 vCPUs (Intel Xeon).", "NumPy and SciPy, dipolar sum over the spin density: 2 s on 4 vCPUs (Intel Xeon).", "r²SCAN single point with force-theorem magnetic anisotropy, continued from the converged state, 2 runs (5 atoms, 432 k-points, spin-polarised): 90 s (3,456-point k-mesh for the non-self-consistent bands) and 3.1 min (11,664-point k-mesh for the non-self-consistent bands) on 4 vCPUs (Intel Xeon).", "Together these used 20 vCPU-minutes."]}}